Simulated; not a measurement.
{"formula": "LiN3", "space_group": "C2/m", "property": "lattice thermal conductivity", "of": {"temperature_K": 600}, "method": {"name": "the phonons' Boltzmann equation with three-phonon, four-phonon and isotope scattering, and wave-like tunnelling between branches, on forces from r²SCAN", "program": "The DFT code, phono3py 4.13 and FourPhonon 1.3, with our own scripts for the force constants", "known_error": "In our tests near 300 K, some in PBEsol, crystals that were too anharmonic for this method or had imaginary modes came out at 0.3 to 4 times the measured value."}, "notes": ["An element's sites are numbered in the order in which the structure lists them.", "Wavevectors q are in the reciprocal axes of the conventional cell.", "The remaining notes are on the crystal's structure and ground state.", "r²SCAN makes azides too stable beside N₂. So an azide can seem stable though the real one would release energy by giving off N₂.", "The gap in r²SCAN is typically 20 to 30% too narrow, by our tests."], "caution": "Some of these results are doubtful; see the notes after them.", "structure": {"cell": {"a": 5.541, "b": 3.296, "c": 4.849, "beta": 105.03}, "sites": [["Li", "2a", 0, 0, 0], ["N", "2d", 0, 0.5, 0.5], ["N", "4i", 0.3849, 0, 0.2605]], "relaxed_in": "r²SCAN", "starting_structure": "a calculated one from the Materials Project"}, "values": {"conductivity_W_per_m_K": null}, "ground_state": {"method": "r²SCAN", "program": "dft", "energy_above_hull_meV_per_atom": 52, "magnetic_order": "none"}, "notes_on_the_results": {"notes": ["The conductivity isn't settled, since at 600 K the calculated widths of its phonons are on average 54.6% of their frequencies, counting none as over 100%, and we trust this perturbation theory only up to 8%. Without four-phonon scattering, whose calculated rates are unsure once they are so high, the mean width would be 11.0%. The fitted force constants give no imaginary phonon.", "The solution itself came to 1.18 W/(m K), as a mean over directions. That and the figures below may be far off, and count as no values. In our tests, crystals that were too anharmonic mostly came out at 0.4 to 0.9 times their measured conductivities, but CuI at 4 times. The force constants were fitted to the forces in 192 randomly displaced supercells, with Born charges found by perturbation theory with r²SCAN.", "By direction, the solution came to 0.74 W/(m K) along a, 0.49 along b and 1.94 along c, and its principal values are 0.49, 0.57 and 2.50. The lowest lies along b.", "The heat capacity is 3.23 MJ/(m³ K). In displacements as large as classical thermal motion's, the cubic forces are 25% of the harmonic ones. The strongest bonds set that figure, which says little of a loosely held atom. Over all the modes, most of which carry little heat, the phonons' widths are on average 54.6% of their frequencies, and would be 11.0% without four-phonon scattering. Four-phonon collisions make 58% of the scattering of those that carry the heat.", "Half of the heat is carried by phonons below 103 cm⁻¹, and nine tenths below 323, in a spectrum that reaches 2292 and whose widest gap runs from 672 to 1399. Half is carried by free paths of over 0.58 nm, in modes that hold 2.1% of the heat capacity. Half is carried by phonons that are faster than 3.7 km/s, and half by those that live longer than 0.16 ps. These medians follow whichever modes still carry the heat, so more scattering can raise them. Those figures are of the mean over directions. In the worst one, half of the heat is carried by modes that hold 2.9% of the heat capacity, and the carriers' velocities have a median component that way of 2.2 km/s, and their lifetimes a median of 0.11 ps. In the best, those are 0.40%, 3.8 km/s and 0.26 ps.", "By frequency, in steps of 50 cm⁻¹ from zero, the shares of the heat are 27, 22, 19, 13, 6, 3, 3 and 3%, with 5% above 400. By branch, counted from the lowest at each wavevector, the first 6 carry 17, 40, 17, 9, 2 and 2%, and the other 6 together 13%.", "These are the 8 modes with the largest shares of the heat on this mesh of 4,114 wavevectors, each with its number of equivalent wavevectors, its frequency, speed and lifetime, and their joint share: branch 2 at q = (1/11, 0, 0), ×2, 24 cm⁻¹, 5.3 km/s, 9.0 ps, 5.2%; branch 2 at q = (1/11, 1/17, −1/11), ×4, 39 cm⁻¹, 6.7 km/s, 2.1 ps, 3.5%; branch 3 at q = (1/11, 0, −1/11), ×2, 40 cm⁻¹, 7.7 km/s, 2.1 ps, 2.8%; branch 2 at q = (1/11, 0, −1/11), ×2, 35 cm⁻¹, 4.9 km/s, 3.8 ps, 2.1%; branch 3 at q = (0, 0, 1/11), ×2, 59 cm⁻¹, 9.2 km/s, 0.69 ps, 1.4%; branch 2 at q = (0, 0, 1/11), ×2, 23 cm⁻¹, 3.5 km/s, 4.1 ps, 1.2%; branch 2 at q = (1/11, 1/17, 0), ×4, 30 cm⁻¹, 4.1 km/s, 1.6 ps, 1.0%; branch 3 at q = (1/11, 0, 0), ×2, 37 cm⁻¹, 6.9 km/s, 0.96 ps, 0.9%. The modes nearest Γ also stand for the longer waves that the mesh misses, so their shares, and those of the lowest frequencies, depend on the mesh. The four-phonon rates are sampled at random, so the lifetime and share of a mode that is scattered mostly that way can be far off.", "It would be the same with one isotope of each element, and the same by relaxation times, which treat every collision as resisting the flow. Tunnelling between modes gives 68% of it, or 0.80 W/(m K), which is left out of the shares of the heat above. Our own correction for the longest sound waves, which phono3py's mesh samples poorly, gives 3% of the conductivity. In grains of 100 nm, whose walls scatter every phonon, it is 1.17 W/(m K), or 99% as much. Of the heat in those grains, tunnelling aside, half is carried below 109 cm⁻¹ and nine tenths below 330, and the lowest three branches carry 72%. With the bulk crystal's tunnelling, the conductivity within such a grain is 0.72 W/(m K) along a, 0.49 along b and 1.91 along c. Tunnelling isn't calculated again for the mean values with one isotope of each element and in grains, but is held at 0.80 W/(m K). No value is given without four-phonon scattering, since it came out over three times as high or unphysical, as can happen where a mode has almost no three-phonon decay on the mesh.", "By the fitted force constants, the lowest optical mode at Γ is 116 cm⁻¹, moving the atoms mostly along b, with 100% of its kinetic energy on N (100% on N2); and the lowest mode of the waves that double the cell, at q = (0, 0, 1/2), is 56 cm⁻¹, moving the atoms mostly along b, with 90% of its kinetic energy on N (90% on N2).", "At 600 K its phonons are strongly damped. Heat then also shifts their frequencies, which is left out, and can change the value by a third or more. The widths and the four-phonon share may be too high, and the conductivity too low, since the crystal has stiff bonds, with phonons up to 2292 cm⁻¹, and where such bonds swing, as in a molecular ion, this method can overstate four-phonon scattering.", "A separate calculation of its harmonic spectrum, by frozen waves, found no imaginary mode at its own wavevectors."]}, "run_times": {"this_property": ["Drawing of randomly displaced supercells: 1 s on 4 vCPUs (AMD EPYC).", "r²SCAN single point, 196 runs: from 4 s (16 atoms, 18 k-points) to 14 s (32 atoms, 18 k-points) on 4 vCPUs (AMD EPYC), summing to 22 min.", "r²SCAN DFPT permittivity and Born charges with their ground state (4 atoms, 196 k-points, further k-points of its own for the field's response): 8 s on 4 vCPUs (AMD EPYC).", "phono3py and FourPhonon, phonon Boltzmann transport with three-phonon scattering and randomly sampled four-phonon processes, after a fit of force constants to given forces (4 atoms, 4,114 three-phonon q-points): 7.6 min on 16 vCPUs (Intel Xeon).", "Together these used 3.5 vCPU-hours."]}}